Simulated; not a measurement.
{"step": "Hf(N(CH3)2)4(NH2)* → Hf(N(CH3)2)4* + NH2*", "face": "HfN(100)", "about": "Part of a network of reactions for the thermal atomic layer deposition of HfN on itself. The slab was cut from the crystal at rev-vdW-DF2's lattice (a = 4.529 Å), and is 6.9 Å thick, with its lowest 50% of atoms held and Hf and N outermost. In rev-vdW-DF2 it had the lowest surface energy of 6 endings with the film's own formula, of 6 low-index faces that aren't polar, each in its smallest cell. In rev-vdW-DF2's tests of this slab with Cl, CO and an adatom, a finer k-mesh than the energies' moved an energy of adsorption by up to 0.02 eV (1.1%), a wider cell (where the site was the same) by 0.01 eV (0.6%), and more held layers by 0.07 eV (3.0%), where the percentages are of those energies' mean size. Its low work function can bring the program's warning of density in the vacuum, but 7.5 Å more vacuum moved the energies of NH₃, NH₂ and Br by at most 0.001 eV (0.1% of their binding). Vibrations are taken on a rigid slab, so by the reduced mass the stretch of a bond to one of its N, other than H's, can be a quarter or more too low.", "method": "Plane-wave PAW DFT in our DFT code. rev-vdW-DF2 made the structures and vibrations, from starts that learned potentials proposed, and r²SCAN+rVV10, optB88-vdW and RPBE are single points on those structures. optB88-vdW is close kin to rev-vdW-DF2, so their agreement shows little, and RPBE has no dispersion, so it binds large fragments too weakly. A star marks what is adsorbed. Each fragment is alone in its cell on a clean face, where a film that grows is crowded and rough. Energies are electronic, with no zero-point energy unless they say so. The slab is Hf60N60, with its lowest 60 atoms held, in a cell of 1.54 nm² by 27.5 Å, with a dipole correction. Its k-mesh is 2×2 shifted for structures and 3×3 shifted for energies, which are extrapolated from a Gaussian smearing of 0.2 eV. Each energy had a search for lower electronic states. rev-vdW-DF2's also tested for a magnet, and the other methods have spin only where it found one. Wavenumbers are with the slab held still, so by the reduced mass the stretch of a bond to one of its atoms is too low, by up to about half where that atom is much the lighter. Reactants and products are each at their lowest found, and apart, from runs that aren't among those timed here. For a metal complex that any cycle doses, a whole silane, H2, O2, O3 and N2O, that is only among the forms in which it lands from the gas. Atoms count as bonded within 1.22 times the sum of their covalent radii plus 0.1 Å, and hollows of different stacking aren't told apart.", "search": "The learned potential PET-MAD began 18 scans and 40 guesses with the bonds half made, and refined the lowest, which it also tried at 24 other places. Another learned potential climbed from 32 copies of the lowest tops. DFT tried 1 of the lowest paths, and a lower one may exist. Moves between sites and conformers are taken to be faster than the step. One calculator jumped between all these structures, which is the likely cause of any warning on its trajectory's energy.", "known_errors": ["Against 15 barriers of small molecules on Ru, Rh, Ir and NiAl, derived from measurements (three are those of functionals that match molecular beams, one of them RPBE), the mean absolute error was 0.41 eV (46% of the mean size) in rev-vdW-DF2, 0.50 (55%) in r²SCAN+rVV10, 0.35 (39%) in optB88-vdW and 0.16 (18%) in RPBE. On average rev-vdW-DF2 put the 7 from the gas 0.56 eV (77%) too low, the 5 splittings on the surface 0.29 eV (31%) too low and the 3 recombinations 0.28 eV (22%) too high. In rev-vdW-DF2, 29 differences between them of over 0.2 eV (0.87 on average) were 58% off, and 86% had the right sign. So rev-vdW-DF2 missed our pass mark (0.2 eV and 25%, with differences under 50% off and 85% right in sign). RPBE met it. Trends between faces are barely tested. No measured case had a halogen, a precursor or a large ligand, or was on Mo or a silicide.", "In all 26 whole reactions that were checked against tabulated enthalpies (of metal halides, carbonyls and RuO₄), all four methods put the way from the gaseous precursor to the film too far uphill, by a mean 1.6 to 1.9 eV a molecule (47% to 57% of the mean size). Their spread doesn't show this error, and how it's shared among the steps is unknown.", "A random 162 steps were searched again on PET-MAD alone, about three times as hard and from another seed. In rev-vdW-DF2 its top was over 0.1 eV lower (about 14% of a typical barrier) in 24, and that much higher in 11. Only 10 of the lower ones were converged saddles that lead to the products, and those were at most 0.5 eV lower.", "As a test of the program alone, VASP made r²SCAN+rVV10 single points on the same structures for 1099 steps of smaller fragments without spin. Its barriers differed from our DFT code's by a mean 0.004 eV (0.6% of their mean size), and by at most 0.03."], "outcome": "The top is a saddle that was converged on DFT's forces, with a negative curvature along its mode. DFT relaxations from its two sides gave the structures before and after it. Those could stop at 0.05 eV/Å, so either may be a shelf and no true minimum.", "top_above_the_reactants_eV": {"rev-vdW-DF2": 1.04, "r²SCAN+rVV10": 1.13, "optB88-vdW": 1.02, "RPBE": 0.94, "range": "0.19 eV, 18% of their mean size (0.11 eV without RPBE)"}, "reaction_energy_eV": {"rev-vdW-DF2": 0.62, "r²SCAN+rVV10": 0.74, "optB88-vdW": 0.62, "RPBE": 0.45, "range": "0.29 eV, 48% of their mean size (0.12 eV without RPBE)", "signs": "agree"}, "rates": {"about": "By transition-state theory, at kT/h over the highest in free energy of the top and the two sides, with no tunnelling, diffusion or count of equivalent paths. Where two fragments meet, a constant is per site, and is to be multiplied by both coverages. The adsorbate's atoms vibrate harmonically on a rigid slab, with imaginary modes and those under 50 cm⁻¹ raised to that, which understates the entropy of what is loosely bound.", "°C": [200, 300, 400], "forward": {"rev-vdW-DF2_zero_point_change_to_the_top_eV": -0.04, "rev-vdW-DF2_prefactor_over_the_top_at_300_°C_per_s": "1.4e+13", "log10_rate_constant_per_s": {"rev-vdW-DF2": [2.4, 4.3, 5.7], "r²SCAN+rVV10": [1.5, 3.6, 5.0], "optB88-vdW": [2.6, 4.5, 5.8], "RPBE": [3.4, 5.2, 6.4], "range": [1.9, 1.6, 1.4], "range_without_RPBE": [1.1, 0.9, 0.8]}}, "backward": {"rev-vdW-DF2_zero_point_change_to_the_top_eV": 0.0, "rev-vdW-DF2_prefactor_over_the_top_at_300_°C_per_s": "3.7e+12", "log10_rate_constant_per_s": {"rev-vdW-DF2": [8.1, 8.9, 9.5], "r²SCAN+rVV10": [8.4, 9.2, 9.7], "optB88-vdW": [8.3, 9.1, 9.6], "RPBE": [7.3, 8.3, 8.9], "range": [1.1, 0.9, 0.8], "range_without_RPBE": [0.3, 0.3, 0.2]}}}, "in_rev-vdW-DF2": {"apart": {"Hf(N(CH3)2)4(NH2)*": "Hf to 4 Hf and 1 N; N to 1 Hf (×4)", "Hf(N(CH3)2)4*": "Hf to 4 Hf and 1 N; N to 1 Hf (×3)", "NH2*": "N to 2 Hf"}, "along_the_path": {"before": {"eV_against_the_top_on_the_structures_mesh": -1.03, "parting_Hf1–N38_Å": 2.23, "bonded": "Hf to 4 Hf and 1 N; N to 1 Hf (×4)"}, "top": {"eV_against_the_top_on_the_structures_mesh": 0.0, "parting_Hf1–N38_Å": 3.63, "bonded": "Hf to 4 Hf and 1 N; N to 1 Hf (×4)"}, "after": {"eV_against_the_top_on_the_structures_mesh": -0.18, "parting_Hf1–N38_Å": 4.17, "bonded": "Hf to 4 Hf and 1 N; N to 1 Hf (×3); N to 2 Hf"}}, "at_the_top": {"bonds_to_the_slab_Å": {"Hf1–N(s)": [2.34], "Hf1–Hf(s)": [3.09, 3.32, 3.36, 3.64], "N6–Hf(s)": [2.32], "N24–Hf(s)": [2.32], "N33–Hf(s)": [2.35], "N38–Hf(s)": [2.19]}, "own_bonds_Å": {"Hf1–N6": 2.31, "C2–N6": 1.48, "N6–C7": 1.48, "Hf1–N15": 2.09, "C11–N15": 1.46, "N15–C16": 1.45, "Hf1–N24": 2.31, "C20–N24": 1.48, "N24–C25": 1.47, "Hf1–N33": 2.22, "C29–N33": 1.47, "N33–C34": 1.48}, "bader_charge_e": -1.22, "bader_charges_e": {"Hf1": 2.12, "C2": 0.3, "N6": -1.21, "C7": 0.29, "C11": 0.33, "N15": -1.16, "C16": 0.36, "C20": 0.28, "N24": -1.21, "C25": 0.28, "C29": 0.28, "N33": -1.19, "C34": 0.29, "N38": -1.27}, "work_function_eV": {"clean": 2.87, "with_it": 2.62}, "d_band_centre_of_the_bonded_atoms_when_clean_eV": 1.44, "largest_move_of_a_slab_atom_Å": 0.22, "wavenumbers_cm-1": "11i 52 63 76 79 93 99 104 115 124 131 152 154 167 177 185 187 194 205 217 221 228 238 245 254 263 269 274 287 318 335 341 355 367 416 418 426 435 485 500 503 515 551 561 570 884 889 895 932 997 1009 1012 1043 1052 1061 1062 1065 1072 1078 1080 1105 1114 1116 1118 1131 1180 1187 1192 1226 1351 1363 1372 1379 1393 1394 1401 1406 1407 1415 1417 1421 1426 1429 1433 1436 1443 1445 1447 1451 1456 1461 1465 1484 1509 2775 2781 2790 2826 2833 2841 2844 2857 2870 2871 2879 2899 2901 2908 2917 2919 2951 2963 2980 3024 3032 3072 3110 3122 3356 3461", "structure_Å": "Hf1 0.00 0.00 2.44; C2 1.48 2.85 3.03; H3 0.76 3.48 2.48; H4 1.11 2.73 4.07; H5 2.42 3.42 3.06; N6 1.70 1.55 2.36; C7 2.96 1.06 2.95; H8 3.19 0.04 2.61; H9 2.90 1.06 4.06; H10 3.81 1.72 2.67; C11 1.02 -0.79 5.15; H12 1.61 -0.17 5.86; H13 1.73 -1.18 4.41; H14 0.63 -1.65 5.73; N15 -0.05 -0.02 4.52; C16 -0.93 0.50 5.55; H17 -1.75 1.08 5.12; H18 -0.39 1.16 6.26; H19 -1.37 -0.32 6.16; C20 -1.91 -2.33 3.02; H21 -1.79 -2.24 4.12; H22 -2.38 -3.31 2.81; H23 -2.61 -1.56 2.69; N24 -0.62 -2.23 2.33; C25 0.13 -3.40 2.80; H26 1.10 -3.50 2.30; H27 0.28 -3.38 3.90; H28 -0.46 -4.33 2.59; C29 -1.80 2.58 2.76; H30 -1.80 2.67 3.86; H31 -0.91 3.07 2.37; H32 -2.69 3.14 2.40; N33 -1.88 1.18 2.29; C34 -3.21 0.71 2.72; H35 -3.96 1.49 2.49; H36 -3.27 0.51 3.81; H37 -3.50 -0.21 2.19; N38 2.87 -2.19 2.06; H39 3.87 -2.20 2.28; H40 2.37 -2.30 2.94; Hf(s) -1.57 1.01 -0.03; Hf(s) 1.58 1.76 0.05; Hf(s) -0.79 -2.13 0.02; Hf(s) 2.38 -1.40 0.07; N(s) 0.40 -0.19 0.14"}}, "notes": ["Whatever has over nine atoms other than H is in a wider cell than the rest. Each energy is taken against its own cell's clean slab."], "run_times": ["a search for a fragment's poses with the learned potential PET-MAD (160 atoms): 1,890 s on 16 vCPUs (AMD EPYC).", "a search for a step's saddles with the learned potential PET-MAD (160 atoms): 3,418 s on 16 vCPUs (Intel Xeon).", "rev-vdW-DF2 search for a saddle and its ends in our DFT code, with the learned potential PET-MAD choosing the steps (160 atoms): 1,560 s on 16 vCPUs (Intel Xeon).", "rev-vdW-DF2 relaxation of a slab in our DFT code (120 atoms): 125 s on 16 vCPUs (AMD EPYC).", "a run of our DFT code that needed more memory, 2 runs (120 to 160 atoms): 266 to 345 s each on 16 vCPUs (AMD EPYC).", "rev-vdW-DF2 single point on a slab in our DFT code, with a search for lower electronic states, 2 runs (120 to 160 atoms): 650 to 1,102 s each on 32 vCPUs (AMD EPYC, Intel Xeon).", "r²SCAN+rVV10 single point on a slab in our DFT code, with a search for lower electronic states, 2 runs (120 to 160 atoms): 532 to 994 s each on 16 vCPUs (AMD EPYC, Intel Xeon).", "optB88-vdW single point on a slab in our DFT code, with a search for lower electronic states, 2 runs (120 to 160 atoms): 323 to 775 s each on 16 vCPUs (Intel Xeon).", "RPBE single point on a slab in our DFT code, with a search for lower electronic states, 2 runs (120 to 160 atoms): 226 to 292 s each on 16 vCPUs (Intel Xeon).", "rev-vdW-DF2 single point on a slab in our DFT code, with a search for lower electronic states (120 atoms): 122 s on 16 vCPUs (AMD EPYC).", "searches for saddles and their ends with a learned potential, and not DFT (160 atoms): 40 s on one shared H100.", "rev-vdW-DF2 force constants of an adsorbate by finite differences in our DFT code, 7 runs (160 atoms): 2,092 to 5,761 s each on 16 vCPUs (AMD EPYC, Intel Xeon)."]}